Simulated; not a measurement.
{"formula": "SrYIr4", "space_group": "F-43m", "property": "plasma frequency and Fermi velocity", "method": {"name": "r²SCAN", "program": "The DFT code and BoltzTraP2 26.3.1", "known_error": "In our tests on 28 metals, its plasma frequencies missed the measured ones by 13% in the median and were mostly too high, most of all in the magnets Fe and FeSn, at 1.7 and 2.6 times the measured."}, "notes": ["BoltzTraP2 interpolated the bands from 72 irreducible k-points. The sums over the Fermi surface are at 300 K, without spin–orbit coupling. The plasma frequency is Drude's, unscreened. All electrons are taken to have one mean free path λ, which isn't calculated. Correlations that make electrons heavier are left out."], "structure": {"cell": {"a": 7.613}, "sites": [["Sr", "4a", 0, 0, 0], ["Y", "4c", 0.25, 0.25, 0.25], ["Ir", "16e", 0.6249, 0.6249, 0.6249]], "relaxed_in": "r²SCAN", "starting_structure": "a calculated one from the Alexandria database"}, "values": {"plasma_frequency_eV": 3.4, "rms_fermi_velocity_1e5_m_per_s": 2.86, "resistivity_times_mean_free_path_1e-16_ohm_m2": 13.7}, "ground_state": {"method": "r²SCAN", "program": "dft", "energy_above_hull_meV_per_atom": 40, "magnetic_order": "none"}, "notes_on_the_results": {"notes": ["On their own k-mesh, these sums have 0.99 states per eV and atom at the Fermi level."]}, "run_times": {"this_property": ["r²SCAN single point with band energies, 3 runs (6 atoms, 432 k-points): from 8 s (bands at 35 k-points) to 32 s (bands at 320 k-points) on 4 vCPUs (AMD EPYC), summing to 51 s.", "BoltzTraP2, band interpolation and Boltzmann transport, 2 runs (6 atoms): 8 s (6 bands, 35 irreducible k-points) and 8 s (7 bands, 72 irreducible k-points) on 4 vCPUs (AMD EPYC).", "Together these used 4.5 vCPU-minutes."]}}